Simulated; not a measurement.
{"formula": "NaPr4N2I7", "space_group": "Pna2_1", "property": "orbital make-up of the electronic states", "method": {"name": "r²SCAN+rVV10, with Löwdin's projections of the states", "program": "our DFT code", "known_error": "In our tests on 61 crystals, our DFT code and VASP agreed within 0.05 eV on a centre and 1 point on a share nine times in ten, but another choice of orbitals often changes a share by 10 to 60% of itself, and typically moves a centre by 0.1 eV, or by 0.3 for an early metal's d and 0.7 for a metal's p."}, "notes": ["Our DFT code projects the states on free atoms' orbitals, made orthogonal by Löwdin's method, and our own script averages over energy, so counts and shares are approximate.", "A shell's centre is the mean energy of the middle 80% of its filled states, over all its element's atoms, and its marks are the means around their 10% and 90% points. Its count includes its share of the bonds, so a formally empty shell has one too.", "What a shell has below the lowest energy that is counted, as in the 2s bands of N, O and F, is left out, so its count can be short.", "Energies are from the valence-band top, and states are counted down to −12 eV. A shell may have gaps between its marks, so its centre is a mean and needn't be a level. Weight in a distant band can pull a mark far out, and the centre too.", "The shares of the highest filled and the lowest empty state are means over any states that are degenerate with them. Those within 0.3 eV can differ, since a flatter band nearby can outweigh that state.", "The rest of the states lies in shells that aren't named, such as most elements' outer s, or in no orbital, as between the atoms. Most metals' empty p shells aren't projected on, so their neighbours' counts and shares take in part of that weight.", "The d shell of Pr is wide enough to take in part of the neighbours' states, so its weight in the filled states can be too high.", "These states are calculated without spin–orbit coupling, which would split I 5p.", "The remaining notes are on the crystal's structure and ground state.", "Pr is calculated as trivalent, with its 4f electrons held in the core, so their moment and levels are left out. Its PAW file is pslibrary's, regenerated with an added f projector that was set by agreement with VASP.", "The gap in r²SCAN+rVV10 is usually too narrow, but the 4f levels that are left out, above all Pr's and Tb's, can really lie inside a wide gap, and make the real one narrower still.", "With spin–orbit coupling a gap in r²SCAN+rVV10 is usually too narrow, so it needn't be nearer the real one than the gap without.", "The ground state's values with spin–orbit coupling are our DFT code's without it, plus the changes that VASP finds in r²SCAN, since our DFT code can't add it with our PAW files that hold 4f electrons in the core."], "caution": "The crystal's structure or ground state is in some doubt; see the notes after the results.", "structure": {"cell": {"a": 14.022, "b": 10.85, "c": 12.126}, "sites": [["Na", "4a", 0.0972, 0.0534, 0], ["Pr", "4a", 0.0861, 0.3722, 0.3295], ["Pr", "4a", 0.0876, 0.6234, 0.565], ["Pr", "4a", 0.0911, 0.3922, 0.8098], ["Pr", "4a", 0.1033, 0.5942, 0.0735], ["N", "4a", 0.0033, 0.4883, 0.1947], ["N", "4a", 0.0042, 0.4978, 0.9443], ["I", "4a", 0.0157, 0.8554, 0.7064], ["I", "4a", 0.0298, 0.178, 0.5364], ["I", "4a", 0.053, 0.8241, 0.3586], ["I", "4a", 0.2078, 0.3145, 0.0495], ["I", "4a", 0.229, 0.638, 0.8407], ["I", "4a", 0.239, 0.399, 0.5865], ["I", "4a", 0.255, 0.5726, 0.2896]], "relaxed_in": "r²SCAN+rVV10", "starting_structure": "a calculated one from the Materials Project"}, "values": {"filled_shells": {"Pr 5d": {"electrons_per_atom": 1.8, "centre_eV": -2.28, "lower_mark_eV": -8.9, "upper_mark_eV": -0.8}, "N 2p": {"electrons_per_atom": 4.0, "centre_eV": -1.23, "lower_mark_eV": -2.2, "upper_mark_eV": -0.4}, "I 5p": {"electrons_per_atom": 5.4, "centre_eV": -1.74, "lower_mark_eV": -2.9, "upper_mark_eV": -0.5}}, "shares_within_0.3_eV_of_the_valence_band_top_percent": {"I 5p": 62, "N 2p": 31, "Pr 5d": 5, "the rest": 2}, "shares_within_0.3_eV_of_the_conduction_band_bottom_percent": {"Pr 5d": 81, "I 5p": 10, "N 2p": 1, "the rest": 8}, "shares_of_the_highest_filled_state_percent": {"I 5p": 53, "N 2p": 40, "Pr 5d": 5, "the rest": 2}, "shares_of_the_lowest_empty_state_percent": {"Pr 5d": 80, "I 5p": 12, "N 2p": 1, "the rest": 7}}, "ground_state": {"method": "r²SCAN+rVV10", "program": "our DFT code", "energy_above_hull_meV_per_atom": 0, "magnetic_order_without_4f_moments": "none"}, "notes_on_the_results": {"notes": ["The remaining notes are on the crystal's structure and ground state.", "The ground state's band edges weren't searched for again with spin–orbit coupling, so its gap with that may be too wide."]}, "run_times": {"this_property": ["Our DFT code, r²SCAN+rVV10 single point with density of states (56 atoms, 3×3×3 k-mesh, 100-point k-mesh for the density of states): 37 min on 16 vCPUs (Intel Xeon)."]}}